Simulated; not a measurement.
{"formula": "RhNbO4", "space_group": "Cmmm", "property": "band gap", "method": {"name": "HSE06, without phonons or spin–orbit coupling, but for the values that name the coupling", "program": "dft", "known_error": "In our tests on 13 compounds of Ru, Rh or Os without moments, to which it gave under 2.3 eV, HSE06's gap was always wider than the measured one, by 0.35 eV on average."}, "notes": ["The change that spin–orbit coupling makes to the gap is from HSE06 made self-consistent with it.", "Coordinates of k are in the reciprocal axes of the conventional cell."], "caution": "The crystal's structure or ground state is in some doubt; see the notes after the results.", "values": {"band_gap_eV": 0.77, "gap_type": "direct", "valence_top_at": "zone-boundary point k = (0, 1, 0)", "conduction_bottom_at": "zone-boundary point k = (0, 1, 0)", "least_direct_gap_eV": 0.77, "band_gap_with_spin_orbit_eV": 0.82, "least_direct_gap_with_spin_orbit_eV": 0.82}, "structure": {"cell": {"a": 6.511, "b": 6.589, "c": 3.116}, "sites": [["Rh", "2a", 0, 0, 0], ["Nb", "2c", 0.5, 0, 0.5], ["O", "4h", 0.1975, 0, 0.5], ["O", "4i", 0, 0.3079, 0]], "relaxed_in": "r²SCAN", "starting_structure": "a calculated one from the Materials Project"}, "ground_state": {"method": "r²SCAN", "program": "dft", "energy_above_hull_meV_per_atom": 51, "band_gap_eV": 0.0, "magnetic_order": "none"}, "notes_on_the_results": {"notes": ["The structure was relaxed as a metal's, since r²SCAN leaves it no gap.", "The remaining notes are on the crystal's structure and ground state.", "The crystal lies 51 meV per atom above another structure of this formula, one from our own calculations in space group P-42_1m.", "The ground state's bands, in r²SCAN, touch or overlap only slightly, and that functional can close a real gap."]}, "run_times": {"this_property": ["HSE06 single point with band energies, 2 runs (6 atoms, 216 k-points): 12 s (bands at 9 k-points) and 12 s (bands at 4 k-points) on 16 vCPUs (AMD EPYC).", "HSE06 single point (6 atoms, 216 k-points): 8 s on 16 vCPUs (AMD EPYC).", "r²SCAN+SOC single point with band energies (6 atoms, 384 k-points, with a search for the band edges over many further k-points): 9 s on 16 vCPUs (AMD EPYC).", "HSE06+SOC single point (6 atoms, 216 k-points): 38 s on 16 vCPUs (AMD EPYC).", "HSE06+SOC single point with band energies (6 atoms, 216 k-points, bands at 4 k-points): 56 s on 16 vCPUs (AMD EPYC).", "Together these used 36 vCPU-minutes."]}}